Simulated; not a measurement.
{"formula": "NaYSi2O6", "space_group": "P2_1/c", "property": "relaxed structure and formation energy", "method": {"name": "r²SCAN", "program": "dft", "known_error": "On oxides and halides in our tests, it missed measured formation enthalpies by 0.07 eV per atom and volumes by 1% on average."}, "notes": ["A learned potential took the relaxation's first steps, and DFT finished it. No distortion of lower symmetry was looked for, except any that an order of spins or orbitals brings, so the crystal may be unstable against one.", "The hull is built from a list of measured and predicted phases of these elements, in the same method. Most of those were relaxed by a learned potential and then loosely by DFT, which in a few left the potential's cell as it was.", "In our tests the cohesive energies of 22 transition metals missed by 0.4 eV per atom on average, and a compound carries its elements' errors in proportion.", "A label such as Si1 counts that element's sites, in the structure's order.", "The gap in r²SCAN is typically 20 to 30% too narrow, by our tests."], "structure": {"cell": {"a": 5.411, "b": 13.73, "c": 7.6, "beta": 109.7}, "sites": [["Na", "4e", 0.1347, 0.2287, 0.0519], ["Y", "4e", 0.0179, 0.5069, 0.752], ["Si", "4e", 0.4192, 0.637, 0.0673], ["Si", "4e", 0.4297, 0.6406, 0.6431], ["O", "4e", 0.2007, 0.5615, 0.0808], ["O", "4e", 0.2124, 0.5668, 0.5152], ["O", "4e", 0.2659, 0.1355, 0.8327], ["O", "4e", 0.2846, 0.1232, 0.3022], ["O", "4e", 0.3167, 0.7484, 0.0816], ["O", "4e", 0.3867, 0.6222, 0.8452]], "relaxed_in": "r²SCAN", "before_relaxation": {"source": "a calculated one from the Materials Project", "space_group": "P2_1/c", "cell": {"a": 5.481, "b": 13.859, "c": 7.694, "beta": 109.97}, "sites": [["Na", "4e", 0.1369, 0.231, 0.0463], ["Y", "4e", 0.0169, 0.5057, 0.7521], ["Si", "4e", 0.4183, 0.6378, 0.067], ["Si", "4e", 0.4285, 0.6396, 0.6442], ["O", "4e", 0.2001, 0.5629, 0.082], ["O", "4e", 0.2119, 0.5656, 0.5165], ["O", "4e", 0.2674, 0.134, 0.8291], ["O", "4e", 0.2843, 0.1247, 0.3039], ["O", "4e", 0.3163, 0.7495, 0.0799], ["O", "4e", 0.3812, 0.6217, 0.8446]]}}, "values": {"formation_energy_eV_per_atom": -3.157, "energy_above_hull_meV_per_atom": 5, "cohesive_energy_eV_per_atom": 6.32, "band_gap_eV": 5.46, "gap_is_direct": true, "least_direct_gap_eV": 5.46, "density_g_per_cm3": 3.3, "volume_Å3_per_atom": 13.29, "magnetic_order": "none", "dimensions_of_bonding": 3, "is_polar": false, "nearest_neighbours_Å": {"Si–O": 1.59, "Y–O": 2.21, "Na–O": 2.31}, "neighbours": {"Na": "6 O (3 at 2.31 to 2.39 and 3 at 2.74 to 3.07 Å) [1 more O at 3.18 Å]", "Y": "7 O at 2.21 to 2.51 Å [distorted YO₇ pentagonal bipyramid]", "Si1 and Si2": "4 O at 1.59 to 1.65 Å [SiO₄ tetrahedron, angles 99 to 124°]", "O1": "1 Si at 1.60 Å and 2 Y at 2.21 and 2.47 Å", "O2": "1 Si at 1.61 Å, 2 Y at 2.24 and 2.51 Å and 1 Na at 2.84 Å", "O3": "1 Si at 1.60 Å, 1 Y at 2.29 Å and 2 Na at 2.39 and 2.74 Å", "O4": "1 Si at 1.59 Å, 1 Y at 2.25 Å and 2 Na at 2.31 and 3.07 Å", "O5": "2 Si at 1.64 and 1.65 Å (141° apart) and 1 Na at 2.33 Å", "O6": "2 Si at 1.65 Å (159° apart) and 1 Y at 2.46 Å"}, "shortest_distances_of_other_pairs_Å": {"Si–Si": 3.1, "Na–Si": 3.15, "Y–Si": 3.18, "Na–Y": 3.72, "Y–Y": 3.77, "Na–Na": 3.84}, "lowest_mixture_of_other_formulas": [{"formula": "Na3YSi6O15", "space_group": "C2/m", "share_of_atoms": 0.5, "formation_energy_eV_per_atom": -2.981, "structure_is_from": "the Materials Project"}, {"formula": "NaYSiO4", "space_group": "Pnma", "share_of_atoms": 0.28, "formation_energy_eV_per_atom": -3.218, "structure_is_from": "the Materials Project"}, {"formula": "Y2Si2O7", "space_group": "C2/m", "share_of_atoms": 0.22, "formation_energy_eV_per_atom": -3.505, "structure_is_from": "the Materials Project"}], "energy_above_that_mixture_meV_per_atom": 5}, "notes_on_the_results": {"notes": ["The formation energy is relative to bcc Na, hcp Y (ferromagnetic in r²SCAN, unlike the real metal; the moments lower it by about 40 meV per atom), diamond Si and O₂ molecules.", "Another structure of this formula, one from the Materials Project in space group C2/c, lies 2 meV per atom below the crystal, which counts as a tie, and its volume is about 8% smaller.", "The relaxed crystal is itself among the listed phases, one from the Materials Project, and the Materials Project or the COD lists a sample in its space group.", "No moments survive from a start with parallel spins.", "The band gap is direct, at Γ. The valence bands are as high at the zone-boundary point k = (0, 0.5, 0.5), to within 0.01 eV. Here k is in the reciprocal axes of the conventional cell."]}, "run_times": {"relaxation_and_ground_state": ["The learned potential PET-MAD, first guess at the structure, which DFT may not use (40 atoms): 11 s on 4 vCPUs (AMD EPYC).", "r²SCAN single point, 2 runs (40 atoms): 11 s (80 k-points) and 36 s (20 k-points, spin-polarised) on 16 vCPUs.", "r²SCAN relaxation (40 atoms, 20 k-points, 8 steps): 55 s on 16 vCPUs (AMD EPYC).", "r²SCAN single point with band energies (40 atoms, 20 k-points, bands at 40 k-points): 4 s on one H100 GPU.", "r²SCAN single point with band energies (40 atoms, 20 k-points, bands at 11 k-points): 32 s on 4 vCPUs (Intel Xeon 6975P-C).", "Together these used 30 vCPU-minutes and 4 s of an H100."]}}